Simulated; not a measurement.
{"formula": "La3Pd3Ga8", "space_group": "Immm", "property": "orbital make-up of the electronic states", "method": {"name": "r²SCAN, with Löwdin's projections of the states", "program": "our DFT code", "known_error": "In our tests on 61 crystals, our DFT code and VASP agreed within 0.05 eV on a centre and 1 point on a share nine times in ten, but another choice of orbitals often changes a share by 10 to 60% of itself, and typically moves a centre by 0.1 eV, or by 0.3 for an early metal's d and 0.7 for a metal's p."}, "notes": ["Our DFT code projects the states on free atoms' orbitals, made orthogonal by Löwdin's method, and our own script averages over energy, so counts and shares are approximate.", "A shell's centre is the mean energy of the middle 80% of its filled states, over all its element's atoms, and its marks are the means around their 10% and 90% points. Its count includes its share of the bonds, so a formally empty shell has one too.", "Energies are from the Fermi level, and states are counted down to −12 eV, or −17 for La 5d, Ga 4s and Ga 4p. A shell may have gaps between its marks, so its centre is a mean and needn't be a level. Weight in a distant band can pull a mark far out, and the centre too.", "Densities of states are of both spins, and are converged to about 5%, except beside narrow peaks and in dips. Those at the Fermi level are averaged over about 0.1 eV, so beside a steep edge they take in its tail.", "The rest of the states lies in shells that aren't named, such as most elements' outer s, or in no orbital, as between the atoms. Most metals' empty p shells aren't projected on, so their neighbours' counts and shares take in part of that weight.", "The d shell of La is wide enough to take in part of the neighbours' states, so its weight in the filled states and at the Fermi level can be too high.", "The f shell of La is empty in the free atom, so its count is mixed in from other states, and its weight in the filled states and at the Fermi level depends much on the projection."], "values": {"filled_shells": {"La 5d": {"electrons_per_atom": 2.1, "centre_eV": -2.69, "lower_mark_eV": -7.2, "upper_mark_eV": -0.4}, "La 4f": {"electrons_per_atom": 0.2, "centre_eV": -1.9, "lower_mark_eV": -4.8, "upper_mark_eV": -0.4}, "Pd 4d": {"electrons_per_atom": 9.2, "centre_eV": -3.36, "lower_mark_eV": -4.7, "upper_mark_eV": -2.0}, "Ga 4s": {"electrons_per_atom": 1.0, "centre_eV": -6.63, "lower_mark_eV": -9.1, "upper_mark_eV": -2.4}, "Ga 4p": {"electrons_per_atom": 2.1, "centre_eV": -2.96, "lower_mark_eV": -7.3, "upper_mark_eV": -0.7}}, "states_at_the_fermi_level_per_eV_per_atom": 0.42, "mean_states_per_eV_per_atom_in_ranges_from_the_fermi_level": {"−1.5 to 0 eV": 0.5, "−0.3 to 0 eV": 0.37, "0 to 0.3 eV": 0.38, "0 to 1.5 eV": 0.42}, "shares_at_the_fermi_level_percent": {"La 5d": 39, "Ga 4p": 33, "Pd 4d": 11, "Ga 4s": 6, "La 4f": 3, "the rest": 8}, "states_at_the_fermi_level_per_eV_per_atom_of_its_element": {"La 5d": 0.76, "La 4f": 0.054, "Pd 4d": 0.22, "Ga 4s": 0.047, "Ga 4p": 0.24}}, "structure": {"cell": {"a": 4.352, "b": 9.93, "c": 12.695}, "sites": [["La", "2a", 0, 0, 0], ["La", "4i", 0, 0, 0.3181], ["Pd", "2d", 0.5, 0, 0.5], ["Pd", "4h", 0, 0.2202, 0.5], ["Ga", "8l", 0, 0.2786, 0.1281], ["Ga", "8l", 0, 0.3671, 0.3327]], "relaxed_in": "r²SCAN", "starting_structure": "a calculated one from the Alexandria database"}, "ground_state": {"method": "r²SCAN", "program": "our DFT code", "energy_above_hull_meV_per_atom": 61, "magnetic_order": "none"}, "notes_on_the_results": {"notes": ["Within 1.5 eV of the Fermi level the density of states, per eV and atom and averaged over about 0.1 eV, is highest (0.68) at +1.20 eV. Within 1.5 eV of the Fermi level it is lowest (0.16) at +0.65 eV."]}, "run_times": {"this_property": ["Our DFT code, r²SCAN single point with density of states (14 atoms, 9×9×9 k-mesh, 17×17×17 k-mesh for the density of states): 2.6 min on 16 vCPUs (AMD EPYC)."]}}